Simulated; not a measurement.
{"formula": "Ti5Si2Te2", "space_group": "Cmce", "property": "relaxed structure and formation energy", "method": {"name": "r²SCAN", "program": "dft", "known_error": "On compounds other than oxides and halides in our tests, it missed measured formation enthalpies by 0.06 eV per atom and volumes by 1.6% on average. Its competing phases and elements may have used any of our builds. Put on one zero, their energies agreed within 0.13 meV per atom in nine of ten, but about one magnetic run in fifty ended in another state."}, "notes": ["A learned potential took the relaxation's first steps, and DFT finished it. No distortion of lower symmetry was looked for, except any that an order of spins or orbitals brings, so the crystal may be unstable against one.", "The values with spin–orbit coupling rest on a further run, with no atom moved. All the others leave it out.", "The hull is built from a list of measured and predicted phases of these elements, in the same method. Most of those were relaxed by a learned potential and then loosely by DFT, which in a few left the potential's cell as it was.", "In our tests the cohesive energies of 22 transition metals missed by 0.4 eV per atom on average, and a compound carries its elements' errors in proportion.", "The states at the Fermi level are averaged over about 0.1 eV.", "A label such as Ti1 counts that element's sites, in the structure's order.", "Our list of phases has no other structure of this formula, so none was compared."], "values": {"formation_energy_eV_per_atom": -0.784, "energy_above_hull_meV_per_atom": 37, "cohesive_energy_eV_per_atom": 4.93, "band_gap_eV": 0.0, "states_at_fermi_level_per_eV_per_atom": 0.45, "unenhanced_sommerfeld_coefficient_mJ_per_K2_per_mol_of_atoms": 1.05, "density_g_per_cm3": 5.76, "volume_Å3_per_atom": 17.64, "magnetic_order": "none", "formation_energy_with_spin_orbit_eV_per_atom": -0.78, "band_gap_with_spin_orbit_eV": 0.0, "states_at_fermi_level_with_spin_orbit_per_eV_per_atom": 0.44, "dimensions_of_bonding": 3, "is_polar": false, "nearest_neighbours_Å": {"Si–Si": 2.42, "Ti–Si": 2.56, "Ti–Te": 2.78}, "neighbours": {"Ti1": "4 Si (2 at 2.66 and 2 at 2.68 Å), 2 Te at 2.85 Å and 8 Ti (4 at 2.99 and 4 at 3.02 Å)", "Ti2": "3 Si (1 at 2.56 and 2 at 2.59 Å), 3 Te (1 at 2.78, 1 at 2.82 and 1 at 2.93 Å) and 4 Ti at 2.99 to 3.26 Å", "Si": "1 Si at 2.42 Å and 8 Ti at 2.56 to 2.68 Å", "Te": "7 Ti at 2.78 to 2.93 Å"}, "lowest_mixture_of_other_formulas": [{"formula": "Ti5Si3", "space_group": "P6_3/mcm", "share_of_atoms": 0.533, "formation_energy_eV_per_atom": -0.802, "structure_is_from": "the Materials Project"}, {"formula": "Ti3Te4", "space_group": "C2/m", "share_of_atoms": 0.311, "formation_energy_eV_per_atom": -0.864, "structure_is_from": "the Materials Project"}, {"formula": "Ti4SiTe2", "space_group": "I4/mcm", "share_of_atoms": 0.156, "formation_energy_eV_per_atom": -0.796, "structure_is_from": "our own calculations"}], "energy_above_that_mixture_meV_per_atom": 37}, "structure": {"cell": {"a": 13.863, "b": 6.769, "c": 6.769}, "sites": [["Ti", "4a", 0, 0, 0], ["Ti", "16g", 0.1177, 0.1658, 0.3302], ["Si", "8f", 0, 0.1273, 0.6251], ["Te", "8d", 0.2058, 0, 0]], "relaxed_in": "r²SCAN", "before_relaxation": {"source": "a guess, made by putting other elements into another crystal's structure, and relaxing or resizing it with learned potentials", "space_group": "Cmce", "cell": {"a": 13.912, "b": 6.767, "c": 6.75}, "sites": [["Ti", "4a", 0, 0, 0], ["Ti", "16g", 0.1181, 0.1641, 0.3341], ["Si", "8f", 0, 0.1296, 0.6287], ["Te", "8d", 0.207, 0, 0]]}}, "notes_on_the_results": {"notes": ["Through its 2 Te, Ti1 shares corners with 12 Ti (Ti–Te–Ti 64 to 147°). Through its 3 Te, Ti2 shares edges with 2 Ti, and corners with 14 Ti (Ti–Te–Ti 64 to 147°). That count leaves out Si.", "The formation energy is relative to ω-Ti (lower in r²SCAN than its usual form), diamond Si and trigonal Te.", "The relaxed crystal is itself among the listed phases, one built by analogy with a form of Y₅Si₂Te₂.", "No lower state came from starting with parallel or opposed spins."]}, "run_times": {"relaxation_and_ground_state": ["The learned potential PET-MAD, first guess at the structure, which DFT may not use (18 atoms): 15 s on 4 vCPUs (AMD EPYC).", "r²SCAN single point, 2 runs (18 atoms): 17 s (120 k-points, light settings) and 29 s (36 k-points, spin-polarised) on 4 vCPUs (AMD EPYC).", "r²SCAN single point, 9 runs (18 atoms): from 14 s (288 k-points) to 30 s (120 k-points, spin-polarised, light settings) on 16 vCPUs (AMD EPYC), summing to 3.0 min.", "r²SCAN relaxation (18 atoms, 128 k-points, 6 steps): 17 s on 16 vCPUs (AMD EPYC).", "r²SCAN single point with band energies (18 atoms, 144 k-points, bands at 147 k-points): 21 s on 16 vCPUs (AMD EPYC).", "r²SCAN single point with density of states (18 atoms, 90 k-points, 720-point k-mesh for the density of states): 20 s on 16 vCPUs (AMD EPYC).", "r²SCAN+SOC single point with density of states (18 atoms, 90 k-points, 720-point k-mesh for the density of states): 57 s on 16 vCPUs (AMD EPYC).", "Together these used 82 vCPU-minutes."]}}